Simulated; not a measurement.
{"formula": "CaAuGa3", "space_group": "Cmcm", "property": "Mössbauer parameters", "of": {"nucleus": "197Au"}, "method": {"name": "r²SCAN", "program": "dft", "known_error": "Those of linear gold(I) were 11 to 38% too small, and those of square-planar gold(III) up to 1.9 mm/s off, most of all where the measured one is near zero."}, "notes": ["Spin–orbit coupling is left out, which can move the gradients at and beside Au. In our tests it moved some heavy elements' by next to nothing, and Bi's in Bi₂Se₃ by over half.", "The line was fitted to shifts from −1.47 to +2.45 mm/s, so one outside that range may be further off."], "structure": {"cell": {"a": 5.936, "b": 11.287, "c": 5.907}, "sites": [["Ca", "4c", 0, 0.2497, 0.25], ["Au", "4c", 0, 0.8615, 0.25], ["Ga", "4c", 0, 0.639, 0.25], ["Ga", "8e", 0.2532, 0, 0]], "relaxed_in": "r²SCAN", "starting_structure": "a guess, made by putting other elements into another crystal's structure, and relaxing or resizing it with learned potentials"}, "values": {"sites": {"Au": {"isomer_shift_mm_per_s": null, "quadrupole_splitting_mm_per_s": -1.49, "Vzz_1e21_V_per_m2": -13.8, "asymmetry": 0.33, "Vzz_axis": "along b (towards a neighbouring Ga)"}}}, "ground_state": {"method": "r²SCAN", "program": "dft", "energy_above_hull_meV_per_atom": 0, "magnetic_order": "none"}, "notes_on_the_results": {"notes": ["The parameters are for atoms at rest. Velocities are for the γ ray of 77.3 keV. The splitting has the sign of eQVzz, for the ground level's tabulated quadrupole moment Q of +547 mb (Stone, IAEA, INDC(NDS)-0833, 2021).", "At Au the isomer shift comes out as +4.26 mm/s.", "By Löwdin's projections in the DFT code, Au's d orbitals hold 9.56 electrons, and dxy + dx²−y² − (dxz + dyz)/2 − dz² is +0.01, with z along the axis of Vzz. These counts move charge from anions to cations, so they compare only between sites with like neighbours, and to about 0.03 electron. A positive imbalance makes Vzz more positive, but uneven p orbitals, which aren't counted, often outweigh it.", "The isomer shift is against a source in Pt, from the density at the nucleus by a straight line that is fitted to the measured shifts of 12 sites. It misses those by nearly a fifth of their range, so the shift isn't given as a value."]}, "run_times": {"this_property": ["r²SCAN single point with electric field gradients (10 atoms, 2,000 k-points): 1.9 min on 4 vCPUs (Intel Xeon).", "r²SCAN single point with electric field gradients on a coarser k-mesh as a check (10 atoms, 972 k-points): 78 s on 4 vCPUs (Intel Xeon).", "r²SCAN single point (10 atoms, 432 k-points): 32 s on 4 vCPUs (AMD EPYC).", "Together these used 15 vCPU-minutes."]}}